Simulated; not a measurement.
{"formula": "Cs2GeB4S9", "space_group": "C2", "property": "spin–orbit splittings at the band edges", "method": {"name": "r²SCAN with spin–orbit coupling", "program": "dft", "known_error": "In our tests on 11 semiconductors with no atom heavier than tellurium, r²SCAN's split-off energies were typically 5% under the measured ones (in Carrier and Wei, arXiv:cond-mat/0403409), while its gaps are usually too narrow, and its spin splittings have had only one test against measurement (Sakano et al., arXiv:1205.3005)."}, "notes": ["The bands, and so the gap, were made self-consistent with spin–orbit coupling, with no atom moved.", "Coordinates of k are in the reciprocal axes of the conventional cell.", "The remaining notes are on the crystal's structure and ground state.", "The gap in r²SCAN+rVV10 is typically 20 to 30% too narrow, by our tests."], "structure": {"cell": {"a": 10.941, "b": 12.805, "c": 7.586, "beta": 131.87}, "sites": [["Cs", "2a", 0, 0, 0], ["Cs", "2b", 0, 0.2378, 0.5], ["Ge", "2a", 0, 0.5094, 0], ["B", "4c", 0.0948, 0.713, 0.8224], ["B", "4c", 0.1712, 0.8547, 0.5999], ["S", "2b", 0, 0.9459, 0.5], ["S", "4c", 0.1169, 0.7493, 0.3681], ["S", "4c", 0.153, 0.4286, 0.348], ["S", "4c", 0.1795, 0.5958, 0.0057], ["S", "4c", 0.2339, 0.2796, 0.1137]], "relaxed_in": "r²SCAN+rVV10", "starting_structure": "a guess, made by putting other elements into another crystal's structure, and relaxing or resizing it with learned potentials"}, "values": {"r²SCAN_gap_without_the_coupling_eV": 2.46, "r²SCAN_gap_with_the_coupling_eV": 2.46, "valence_top_at": "Γ", "conduction_bottom_at": "zone-boundary point k = (0, 1, 0)", "valence_spin_splitting_meV": 0, "valence_spin_splitting_coefficient_α_eV_Å": "under 0.05", "conduction_spin_splitting_meV": 0, "conduction_spin_splitting_coefficient_α_eV_Å": "under 0.05"}, "ground_state": {"method": "r²SCAN+rVV10", "program": "dft", "energy_above_hull_meV_per_atom": 0, "magnetic_order": "none"}, "notes_on_the_results": {"notes": ["Without the coupling, neither edge is a threefold level that lies clear of the other bands, so no split-off energy is given.", "Spins at the valence edge: the band's two branches lie within 1 meV of each other. Near Γ they have no splitting that is linear in k, or one with a coefficient under 0.05 eV Å. The fit gives about 0.027, which is too small to be resolved here.", "Spins at the conduction edge: the band's two branches lie within 1 meV of each other. Near the zone-boundary point k = (0, 1, 0) they have no splitting that is linear in k, or one with a coefficient under 0.05 eV Å. The fit gives about 0.010, which is too small to be resolved here."]}, "run_times": {"this_property": ["r²SCAN single point (16 atoms, 3×3×3 k-mesh): 10 s on 4 vCPUs (AMD EPYC).", "r²SCAN single point (16 atoms, 5×5×5 k-mesh): 26 s on 16 vCPUs (Intel Xeon).", "r²SCAN single point with band energies, 2 runs (16 atoms, 3×3×3 k-mesh): 8 s (bands at 29 k-points) and 15 s (bands at 77 k-points) on 16 vCPUs (AMD EPYC).", "r²SCAN+SOC single point with band energies (16 atoms, 3×3×3 k-mesh, with a search for the band edges over many further k-points): 43 s on 16 vCPUs (AMD EPYC).", "Together these used 25 vCPU-minutes."]}}